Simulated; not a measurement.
{"formula": "C2H8Br2N4S2Se", "space_group": "P2_1/c", "property": "electric field gradients and quadrupole couplings", "method": {"name": "r²SCAN+rVV10", "program": "dft", "known_error": "In our tests on 74 crystals, 83 quadrupole couplings of various elements lay typically 10% from the measured ones, and within 25% four times in five, though small ones can be far off."}, "notes": ["The gradients are for atoms at rest. Vzz is the tensor's principal value of largest size. A coupling is the size of eQVzz/h, for the isotope's tabulated quadrupole moment Q (Stone, IAEA, INDC(NDS)-0833, 2021). A site's number counts its element's sites in the structure's order.", "Our tests had no ²H, and no ¹⁴N in a molecule. Where water or a CH₃, NH₃ or NH₄ group turns, a measured coupling is an average, and can be far smaller.", "The remaining notes are on the crystal's structure and ground state.", "In a crystal of molecules, the gap in r²SCAN+rVV10 was typically 35 to 45% narrower than by G₀W₀ in our tests."], "caution": "Some of these results are doubtful; see the notes after them.", "structure": {"cell": {"a": 7.83, "b": 16.944, "c": 8.744, "beta": 117.43}, "sites": [["C", "4e", 0.1806, 0.2111, 0.0365], ["C", "4e", 0.2479, 0.5299, 0.2251], ["H", "4e", 0.0454, 0.1049, 0.9883], ["H", "4e", 0.0848, 0.681, 0.652], ["H", "4e", 0.2193, 0.6389, 0.3147], ["H", "4e", 0.2237, 0.6104, 0.0416], ["H", "4e", 0.2462, 0.5591, 0.4492], ["H", "4e", 0.2578, 0.5137, -0.0012], ["H", "4e", 0.3485, 0.1308, 0.2106], ["H", "4e", 0.45, 0.2252, 0.2356], ["N", "4e", 0.0332, 0.1632, 0.9568], ["N", "4e", 0.23, 0.5793, 0.3333], ["N", "4e", 0.2333, 0.5521, 0.0758], ["N", "4e", 0.3413, 0.1872, 0.1667], ["Se", "4e", 0.411, 0.1262, 0.637], ["S", "4e", 0.1506, 0.193, 0.4515], ["S", "4e", 0.2906, 0.0686, 0.7967], ["Br", "4e", 0.2503, 0.5032, 0.7034], ["Br", "4e", 0.2954, 0.7287, 0.941]], "relaxed_in": "r²SCAN+rVV10", "starting_structure": "a measured one from the Crystallography Open Database"}, "values": {"sites": {"C1": {"Vzz_1e21_V_per_m2": 2.71, "asymmetry": 0.17}, "C2": {"Vzz_1e21_V_per_m2": 2.76, "asymmetry": 0.13}, "H1": {"Vzz_1e21_V_per_m2": 3.28, "asymmetry": 0.15, "isotope": "2H", "quadrupole_coupling_size_MHz": 0.227, "highest_NQR_line_MHz": 0.179}, "H2": {"Vzz_1e21_V_per_m2": 3.2, "asymmetry": 0.19, "isotope": "2H", "quadrupole_coupling_size_MHz": 0.221, "highest_NQR_line_MHz": 0.176}, "H3": {"Vzz_1e21_V_per_m2": 3.25, "asymmetry": 0.17, "isotope": "2H", "quadrupole_coupling_size_MHz": 0.225, "highest_NQR_line_MHz": 0.178}, "H4": {"Vzz_1e21_V_per_m2": 3.07, "asymmetry": 0.18, "isotope": "2H", "quadrupole_coupling_size_MHz": 0.212, "highest_NQR_line_MHz": 0.169}, "H5": {"Vzz_1e21_V_per_m2": 3.14, "asymmetry": 0.2, "isotope": "2H", "quadrupole_coupling_size_MHz": 0.217, "highest_NQR_line_MHz": 0.174}, "H6": {"Vzz_1e21_V_per_m2": 3.34, "asymmetry": 0.16, "isotope": "2H", "quadrupole_coupling_size_MHz": 0.231, "highest_NQR_line_MHz": 0.182}, "H7": {"Vzz_1e21_V_per_m2": 3.13, "asymmetry": 0.18, "isotope": "2H", "quadrupole_coupling_size_MHz": 0.217, "highest_NQR_line_MHz": 0.172}, "H8": {"Vzz_1e21_V_per_m2": 3.39, "asymmetry": 0.17, "isotope": "2H", "quadrupole_coupling_size_MHz": 0.234, "highest_NQR_line_MHz": 0.186}, "N1": {"Vzz_1e21_V_per_m2": -6.8, "asymmetry": 0.43, "isotope": "14N", "quadrupole_coupling_size_MHz": 3.36, "highest_NQR_line_MHz": 2.88}, "N2": {"Vzz_1e21_V_per_m2": -6.85, "asymmetry": 0.43, "isotope": "14N", "quadrupole_coupling_size_MHz": 3.39, "highest_NQR_line_MHz": 2.91}, "N3": {"Vzz_1e21_V_per_m2": -6.58, "asymmetry": 0.44, "isotope": "14N", "quadrupole_coupling_size_MHz": 3.25, "highest_NQR_line_MHz": 2.8}, "N4": {"Vzz_1e21_V_per_m2": -6.79, "asymmetry": 0.41, "isotope": "14N", "quadrupole_coupling_size_MHz": 3.35, "highest_NQR_line_MHz": 2.86}, "Se": {"Vzz_1e21_V_per_m2": -76.5, "asymmetry": 0.22}, "S1": {"Vzz_1e21_V_per_m2": -22.7, "asymmetry": 0.71, "isotope": "33S", "quadrupole_coupling_size_MHz": 38.0, "highest_NQR_line_MHz": 20.6}, "S2": {"Vzz_1e21_V_per_m2": -23.3, "asymmetry": 0.7, "isotope": "33S", "quadrupole_coupling_size_MHz": 39.1, "highest_NQR_line_MHz": 21.1}, "Br1": {"Vzz_1e21_V_per_m2": 6.71, "asymmetry": 0.68, "Vzz_axis": "at 50° to the line to its nearest atom, an H", "isotope": "79Br", "quadrupole_coupling_size_MHz": 50.1, "highest_NQR_line_MHz": 26.9}, "Br2": {"Vzz_1e21_V_per_m2": -3.89, "asymmetry": 0.94, "Vzz_axis": "at 51° to the line to its nearest atom, an H", "isotope": "79Br", "quadrupole_coupling_size_MHz": 29.1, "highest_NQR_line_MHz": 16.5}}}, "ground_state": {"method": "r²SCAN+rVV10", "program": "dft", "energy_above_hull_meV_per_atom": 89, "magnetic_order": "none"}, "notes_on_the_results": {"notes": ["By Löwdin's projections, Br1's p orbital along the axis of Vzz holds 1.84 electrons, and the two across it 1.90 each on average; Br2's p orbital along the axis of Vzz holds 1.90 electrons, and the two across it 1.87 each on average. These counts move charge from anions to cations, so they compare only between sites with like neighbours, and to about 0.03 electron. In our tests an imbalance of under 0.2 electron followed the gradient poorly.", "Where the asymmetry is near 1, Vzz's sign and axis say little."]}, "run_times": {"this_property": ["r²SCAN+rVV10 single point with electric field gradients (76 atoms, 48 k-points): 44 s on 16 vCPUs (Intel Xeon).", "r²SCAN+rVV10 single point (76 atoms, 48 k-points): 73 s on 16 vCPUs (Intel Xeon).", "Together these used 31 vCPU-minutes."]}}